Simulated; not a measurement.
{"formula": "BaAg4Au8", "space_group": "I4/mmm", "property": "orbital make-up of the electronic states", "method": {"name": "r²SCAN, with Löwdin's projections of the states", "program": "our DFT code", "known_error": "In our tests on 61 crystals, our DFT code and VASP agreed within 0.05 eV on a centre and 1 point on a share nine times in ten, but another choice of orbitals often changes a share by 10 to 60% of itself, and typically moves a centre by 0.1 eV, or by 0.3 for an early metal's d and 0.7 for a metal's p."}, "notes": ["Our DFT code projects the states on free atoms' orbitals, made orthogonal by Löwdin's method, and our own script averages over energy, so counts and shares are approximate.", "A shell's centre is the mean energy of the middle 80% of its filled states, over all its element's atoms, and its marks are the means around their 10% and 90% points. Its count includes its share of the bonds, so a formally empty shell has one too.", "Energies are from the Fermi level, and states are counted down to −12 eV, or −17 for Ba 5p. A shell may have gaps between its marks, so its centre is a mean and needn't be a level. Weight in a distant band can pull a mark far out, and the centre too.", "Densities of states are of both spins, and are converged to about 5%, except beside narrow peaks and in dips. Those at the Fermi level are averaged over about 0.1 eV, so beside a steep edge they take in its tail.", "The empty d shell of Ba is projected on for the shares, and not for the counts.", "The d shell of Ba is wide enough to take in part of the neighbours' states, so its weight at the Fermi level can be too high.", "These states are calculated without spin–orbit coupling, which would split Au 5d and Ba 5p."], "caution": "Some of these results are doubtful; see the notes after them.", "values": {"filled_shells": {"Ba 5p": {"electrons_per_atom": 6.0, "centre_eV": -13.44, "lower_mark_eV": -13.5, "upper_mark_eV": -12.7}, "Ag 4d": {"electrons_per_atom": 9.9, "centre_eV": -4.75, "lower_mark_eV": -6.2, "upper_mark_eV": -2.9}, "Au 5d": {"electrons_per_atom": 9.8, "centre_eV": -4.05, "lower_mark_eV": -5.8, "upper_mark_eV": -2.6}}, "states_at_the_fermi_level_per_eV_per_atom": 0.2, "mean_states_per_eV_per_atom_in_ranges_from_the_fermi_level": {"−1.5 to 0 eV": 0.27, "−0.3 to 0 eV": 0.2, "0 to 0.3 eV": 0.25, "0 to 1.5 eV": 0.27}, "shares_at_the_fermi_level_percent": {"Au 5d": 15, "Ba 5d": 11, "Ag 4d": 6, "the rest": 68}, "states_at_the_fermi_level_per_eV_per_atom_of_its_element": {"Ba 5d": 0.28, "Ag 4d": 0.039, "Au 5d": 0.049}}, "structure": {"cell": {"a": 9.494, "c": 5.674}, "sites": [["Ba", "2a", 0, 0, 0], ["Ag", "8f", 0.25, 0.25, 0.25], ["Au", "8i", 0.3508, 0, 0], ["Au", "8j", 0.2779, 0.5, 0]], "relaxed_in": "r²SCAN", "starting_structure": "a calculated one from the Alexandria database"}, "ground_state": {"method": "r²SCAN", "program": "our DFT code", "energy_above_hull_meV_per_atom": 58, "magnetic_order": "none"}, "notes_on_the_results": {"notes": ["Within 1.5 eV of the Fermi level the density of states, per eV and atom and averaged over about 0.1 eV, is highest (0.40) at the upper end of that range. Within 1.5 eV of the Fermi level it is lowest (0.20) at −0.05 eV.", "The rest of the states lies in shells that aren't named, such as most elements' outer s, or in no orbital, as between the atoms. At the Fermi level it is so large that the named shells are a poor description. Most metals' empty p shells aren't projected on, so their neighbours' counts and shares take in part of that weight."]}, "run_times": {"this_property": ["Our DFT code, r²SCAN single point with density of states, 2 runs (13 atoms, 7×7×7 k-mesh, 14×14×14 k-mesh for the density of states): 70 to 84 s each on 16 vCPUs (Intel Xeon).", "Of these, the runs added for the analysis of the shells (methods run: r²SCAN) used 22 vCPU-minutes.", "Of these, the runs added for the analysis of the Fermi level (methods run: r²SCAN) used 19 vCPU-minutes.", "A calculation may also rest on runs that weren't added for it."]}}